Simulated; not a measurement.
{"formula": "Y10Sn3As3", "space_group": "P-62m", "property": "electric field gradients and quadrupole couplings", "method": {"name": "r²SCAN", "program": "dft", "known_error": "In our tests on 74 crystals, 83 quadrupole couplings of various elements lay typically 10% from the measured ones, and within 25% four times in five, though small ones can be far off."}, "notes": ["The gradients are for atoms at rest. Vzz is the tensor's principal value of largest size. A coupling is the size of eQVzz/h, for the isotope's tabulated quadrupole moment Q (Stone, IAEA, INDC(NDS)-0833, 2021). A site's number counts its element's sites in the structure's order.", "Spin–orbit coupling is left out, which can move the gradients at and beside Sn. In our tests it moved some heavy elements' by next to nothing, and Bi's in Bi₂Se₃ by over half."], "caution": "Some of these results are doubtful; see the notes after them.", "structure": {"cell": {"a": 8.734, "c": 6.385}, "sites": [["Y", "3f", 0.2433, 0, 0], ["Y", "3g", 0.7547, 0, 0.5], ["Y", "4h", "1/3", "2/3", 0.2579], ["Sn", "3f", 0.6065, 0, 0], ["As", "3g", 0.3836, 0, 0.5]], "relaxed_in": "r²SCAN", "starting_structure": "a guess, made by putting other elements into a structure that a learned potential had relaxed, and scaling its cell"}, "values": {"sites": {"Y1": {"Vzz_1e21_V_per_m2": 7.78, "asymmetry": 0.92}, "Y2": {"Vzz_1e21_V_per_m2": -3.84, "asymmetry": 0.12}, "Y3": {"Vzz_1e21_V_per_m2": 3.5, "asymmetry": 0.0}, "Sn": {"Vzz_1e21_V_per_m2": 9.41, "asymmetry": 0.1}, "As": {"Vzz_1e21_V_per_m2": 4.59, "asymmetry": 0.17, "Vzz_axis": "along c", "isotope": "75As", "quadrupole_coupling_size_MHz": 34.5, "highest_NQR_line_MHz": 17.4}}}, "ground_state": {"method": "r²SCAN", "program": "dft", "energy_above_hull_meV_per_atom": 86, "magnetic_order": "none"}, "notes_on_the_results": {"notes": ["By Löwdin's projections, As's p orbital along the axis of Vzz holds 1.29 electrons, and the two across it 1.33 each on average. These counts move charge from anions to cations, so they compare only between sites with like neighbours, and to about 0.03 electron. In our tests an imbalance of under 0.2 electron followed the gradient poorly.", "At Y1, Y2, Y3 and Sn, a coarser mesh of k-points may change the gradient by up to a quarter, or by 0.04 × 10²¹ V/m² where it is small.", "Where the asymmetry is near 1, Vzz's sign and axis say little."]}, "run_times": {"this_property": ["r²SCAN single point with electric field gradients (16 atoms, 640 k-points): 48 s on 16 vCPUs (Intel Xeon).", "r²SCAN single point with electric field gradients (16 atoms, 288 k-points): 86 s on 4 vCPUs (Intel Xeon).", "r²SCAN single point (16 atoms, 288 k-points): 1.8 min on 4 vCPUs (Intel Xeon).", "Together these used 26 vCPU-minutes."]}}